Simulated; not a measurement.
{"formula": "HfBeSi", "space_group": "P6_3/mmc", "property": "electric field gradients and quadrupole couplings", "method": {"name": "r²SCAN", "program": "dft", "known_error": "In our tests on 74 crystals, 83 quadrupole couplings of various elements lay typically 10% from the measured ones, and within 25% four times in five, though small ones can be far off."}, "notes": ["The gradients are for atoms at rest. Vzz is the tensor's principal value of largest size. A coupling is the size of eQVzz/h, for the isotope's tabulated quadrupole moment Q (Stone, IAEA, INDC(NDS)-0833, 2021).", "Spin–orbit coupling is left out, which can move the gradients at and beside Hf. In our tests it moved some heavy elements' by next to nothing, and Bi's in Bi₂Se₃ by over half."], "caution": "Some of these results are doubtful; see the notes after them.", "values": {"sites": {"Hf": {"Vzz_1e21_V_per_m2": -3.59, "asymmetry": 0.0, "isotope": "177Hf", "quadrupole_coupling_size_MHz": 292, "highest_NQR_line_MHz": 62.6}, "Be": {"Vzz_1e21_V_per_m2": -0.06, "asymmetry": 0.0, "Vzz_axis": "along c", "isotope": "9Be", "quadrupole_coupling_size_MHz": 0.072, "highest_NQR_line_MHz": 0.036}, "Si": {"Vzz_1e21_V_per_m2": 0.63, "asymmetry": 0.0}}}, "structure": {"cell": {"a": 3.697, "c": 7.098}, "sites": [["Hf", "2a", 0, 0, 0], ["Be", "2c", "1/3", "2/3", 0.25], ["Si", "2d", "1/3", "2/3", 0.75]], "relaxed_in": "r²SCAN", "starting_structure": "a calculated one from the Materials Project"}, "ground_state": {"method": "r²SCAN", "program": "dft", "energy_above_hull_meV_per_atom": 0, "magnetic_order": "none"}, "notes_on_the_results": {"notes": ["At Hf and Si, a coarser mesh of k-points may change the gradient by up to a quarter, or by 0.04 × 10²¹ V/m² where it is small."]}, "run_times": {"this_property": ["r²SCAN single point with electric field gradients, 2 runs (6 atoms): 11 s (2,601 k-points) and 21 s (5,808 k-points) on 4 vCPUs (AMD EPYC)."]}}